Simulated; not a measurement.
{"formula": "Tl4ScCl7", "space_group": "C2/m", "property": "effective masses", "method": {"name": "r²SCAN+rVV10 without spin–orbit coupling or phonons, as the bare bands' conductivity masses, averaged over each edge's carriers at 300 K", "program": "The DFT code and BoltzTraP2 26.3.1"}, "notes": ["A carrier's mass is the harmonic mean over directions.", "The distance to the next band is the least at one k-point, among the states within 0.1 eV of the edge.", "Spin–orbit coupling on its heavy atoms can change the masses markedly.", "Values are capped at 50 mₑ. A heavier mass is only rough, and the interpolation's noise can make it far too light.", "Coordinates of k are in the reciprocal axes of the conventional cell.", "The remaining notes are on the crystal's structure and ground state.", "The gap of a halide in r²SCAN+rVV10 is typically 25 to 35% too narrow, by our tests."], "caution": "Some of these results are doubtful; see the notes after them.", "values": {"electron_mass_mₑ": 3.4, "electron_masses_by_direction_mₑ": {"along b": 1.2, "along c": 15, "normal to the bc plane": "over 50"}, "electron_density_of_states_mass_mₑ": 7.2, "effective_density_of_conduction_states_at_300_K_per_cm3": 4.9e+20, "conduction_bottom_at": "Γ", "distance_to_the_next_conduction_band_eV": 0.01, "hole_mass_mₑ": 1.7, "hole_masses_by_direction_mₑ": {"along b": 1.2, "at 23° from [101]": 1.3, "at 28° from c": 5.3}, "hole_density_of_states_mass_mₑ": 3.1, "effective_density_of_valence_states_at_300_K_per_cm3": 1.4e+20, "valence_top_at": "near k = (0, 0.43, 0)", "distance_to_the_next_valence_band_eV": 0.19}, "structure": {"cell": {"a": 20.152, "b": 5.016, "c": 7.224, "beta": 105.12}, "sites": [["Tl", "4i", 0.3127, 0, 0.7674], ["Tl", "4i", 0.4192, 0, 0.3629], ["Sc", "2a", 0, 0, 0], ["Cl", "2b", 0, 0.5, 0], ["Cl", "4i", 0.0679, 0, 0.3374], ["Cl", "4i", 0.1098, 0, 0.906], ["Cl", "4i", 0.2755, 0, 0.3242]], "relaxed_in": "r²SCAN+rVV10", "starting_structure": "a calculated one from the Alexandria database"}, "ground_state": {"method": "r²SCAN+rVV10", "program": "dft", "energy_above_hull_meV_per_atom": 53, "magnetic_order": "none"}, "notes_on_the_results": {"notes": ["Electrons, whose edge lies at Γ: 1.25 mₑ along b, 15.0 along c and 530 normal to the bc plane, with a harmonic mean of 3.45. Their density-of-states mass, with all bands and valleys, is 7.21 mₑ. At the edge's own wavevector, the next band lies 0.04 eV higher. Among the states within 0.1 eV of the edge, that vertical distance falls to about 0.01 eV.", "With spin–orbit coupling the conduction bottom is at the zone-boundary point k = (1, 0, 0), so the electrons' masses may differ from these."], "on_the_method": {"known_error": "We have no test on bands as narrow as its electrons', whose masses depend strongly on the functional, and whose real carriers often hop as small polarons, while in our tests the holes' masses of nine semiconductors were 13% off HSE06's."}}, "run_times": {"this_property": ["r²SCAN+rVV10 single point with band energies, 5 runs (12 atoms, 36 k-points): from 12 s (bands at 57 k-points) to 22 s (bands at 320 k-points) on 16 vCPUs (Intel Xeon), summing to 88 s.", "r²SCAN+rVV10 single point with band energies (12 atoms, 36 k-points, bands at 1 k-point): 19 s on 4 vCPUs (Intel Xeon).", "BoltzTraP2, band interpolation and Boltzmann transport (12 atoms, 4 bands, 570 irreducible k-points): 9 s on 4 vCPUs (AMD EPYC).", "Together these used 25 vCPU-minutes."]}}